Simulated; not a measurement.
{"formula": "Sn6SiO8", "space_group": "F-43m", "property": "dielectric response", "method": {"name": "r²SCAN perturbation theory, at 0 K", "program": "dft", "known_error": "In our tests against measurements, in r²SCAN, electronic permittivities of main-group and closed-shell compounds were typically 4% too high (65 crystals)."}, "notes": ["The indices and the reflectance, at normal incidence, hold well below the gap and above the vibrations, and the polarisability is by Clausius and Mossotti's relation.", "Tensors have x along a and y in the plane of a and b, and a Born tensor is that of the atom at its site's listed position, with a row for each direction of the field. An element's sites are numbered in the structure's order.", "The listed frequencies are harmonic, at Γ and transverse, with each degenerate set given once, and a negative one is imaginary. Stability away from Γ wasn't calculated.", "The values leave out spin–orbit coupling.", "The remaining notes are on the crystal's structure and ground state.", "The gap in r²SCAN is typically 20 to 30% too narrow, by our tests."], "caution": "Some of these results are doubtful; see the notes after them.", "structure": {"cell": {"a": 10.359}, "sites": [["Sn", "24f", 0.241, 0, 0], ["Si", "4c", 0.25, 0.25, 0.25], ["O", "16e", 0.158, 0.158, 0.158], ["O", "16e", 0.8965, 0.8965, 0.8965]], "relaxed_in": "r²SCAN", "starting_structure": "a calculated one from the Open Quantum Materials Database"}, "values": {"static_permittivity": null, "electronic_permittivity": 5.02, "ionic_permittivity": null, "refractive_index": 2.24, "principal_refractive_indices": [2.24, 2.24, 2.24], "birefringence": 0.0, "reflectance_below_the_gap": 0.146, "electronic_polarisability_Å3_per_formula_unit": 38.0, "static_permittivity_tensor": null, "electronic_permittivity_tensor": [[5.02, 0, 0], [0, 5.02, 0], [0, 0, 5.02]], "born_charges_e": [{"site": "Sn", "mean": 2.76, "tensor": [[3.95, 0, 0], [0, 2.16, 0.25], [0, 0.25, 2.16]]}, {"site": "Si", "mean": 4.01}, {"site": "O1", "mean": -2.74, "tensor": [[-2.74, -0.36, -0.36], [-0.36, -2.74, -0.36], [-0.36, -0.36, -2.74]]}, {"site": "O2", "mean": -2.4, "tensor": [[-2.4, 0.86, 0.86], [0.86, -2.4, 0.86], [0.86, 0.86, -2.4]]}], "infrared_active_frequencies_cm-1": [113, 168, 194, 260, 471, 540, 832], "permittivity_that_each_adds": null, "other_optical_frequencies_cm-1": [-89, -15, 111, 132, 242, 342, 373, 484, 554, 799], "highest_polar_longitudinal_frequency_cm-1": 860}, "ground_state": {"method": "r²SCAN", "program": "dft", "energy_above_hull_meV_per_atom": 54, "magnetic_order": "none"}, "notes_on_the_results": {"notes": ["The static permittivity is too unsure to count as a result. A vibration at Γ is imaginary, at 89i cm⁻¹, so in r²SCAN the crystal would distort, unless zero-point motion or heat holds it. The ions' response holds only at a minimum. Moving the atoms along the vibration at 89i cm⁻¹ would lower the space group to I-4, R3 or Cm, or further, depending on how its components are combined. As calculated, the static permittivity would be 14.3.", "The lowest optical vibration's kinetic energy is 57% Sn and 43% O, and the highest one's 57% O and 43% Si.", "By site, the lowest vibration's kinetic energy is 57% Sn and 42% O1.", "The remaining notes are on the crystal's structure and ground state.", "Another structure of this formula, a measured one (COD 9010609) in space group P6_3mc, lies 9 meV per atom below the crystal."]}, "run_times": {"this_property": ["r²SCAN DFPT Γ-point phonons, permittivity and Born charges with their ground state (15 atoms, 4×4×4 k-mesh, 6×6×6 k-mesh for the field's response in a reduced basis): 5.6 min on 16 vCPUs (Intel Xeon)."]}}